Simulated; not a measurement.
{"property": "hyperfine couplings of a paramagnetic defect, as ESR and ENDOR would see them", "host": "wurtzite ZnO", "formula": "ZnO", "defect": "Fe on a site of Zn", "symbol": "Fe_Zn", "charge": 1, "spin_S": "5/2", "method": "Every coupling is calculated by DFT, and not measured, in the plane-wave PAW program VASP 6.6.1 (a patched build), with the tensors as in Szász, Hornos, Marsman and Gali (Phys. Rev. B 88, 075202). Each is under its method's name: the screened hybrid HSE06; DD-PBE0, an unscreened hybrid with a share of 1/ε∞ = 0.229 of exact exchange (with ε∞ from r²SCAN in our DFT code); the meta-GGA r²SCAN; or the GGA PBEsol. With less exact exchange a trapped carrier tends to spread further. The cell has 140 sites, on r²SCAN's lattice from our DFT code, with the Γ point alone, a cutoff of 400 eV and the PAW files Fe_pv, O and Zn_GW. The starting structure and the spin came from an earlier search over sites, shapes and spins, in r²SCAN and HSE06 in our DFT code. HSE06 relaxed it at that spin, aiming at forces under 0.05 eV/Å. Each method was then made self-consistent at that one structure and spin, from HSE06's orbitals. To show the one k-point's error, which is probably smaller in the hybrids, PBEsol was also run on a 2×2×2 Monkhorst–Pack mesh. The contact term includes VASP's perturbative term for the core's polarisation at Fe and O, which VASP finds with a GGA's potential in every method. It leaves out the frozen core's polarisation at Zn. No zero-field splitting is given, since this method can't give one for spins on heavier atoms or on separate anions. The calculation is scalar-relativistic, with no spin–orbit coupling, and so has no g shift and no orbital term. It has no vibrations either. Nuclear spins, moments and abundances are from EasySpin's table, after Stone (IAEA INDC(NDS)-0658 and 0650). For Zn the quadrupole moment is from Stone's later table (INDC(NDS)-0833).", "lab_check": "For transition-metal guests' own nuclei, the method missed its check against 28 measured couplings: HSE06's median error in a coupling's size was 39%, with 8 within 30%. DD-PBE0's was 39%, r²SCAN's 51% and PBEsol's 48%. Even the 16 d³ and d⁵ ions of V to Fe, which have little orbital moment, were all too small in size in HSE06, by 30 to 57%. The 5 d⁷ and d⁸ ions of Co, Ni and Cu, whose orbital term is left out, were all too large, by 15 to 216%. For nuclei other than transition-metal guests' own, the method passed its check against 73 measured couplings of 45 centres: HSE06's median error in a coupling's size was 7%, with 65 within 30%. DD-PBE0's was 7%, r²SCAN's 10% and PBEsol's 19%. HSE06's median error in 16 measured quadrupole couplings' sizes was 8%, and 58 of 71 centres had the point group of their source's model. Signs weren't checked, and many of the measured values were read from abstracts or from others' tables. Another 8 measured centres have no finished calculation. This centre was among the measured ones, and HSE06's error in size was -30% for the coupling of Fe that it puts at 19.0 MHz.", "known_error": "In tests in HSE06 on a few centres, the largest coupling of the atom with the most spin changed by up to 7% in a cell twice as large (5 centres, in SiC, AlN, Si₃N₄ and HfO₂), by up to 3% with a higher cutoff and finer grids (9 centres), and by under 1% when relaxed further (10). In the first two of those tests, weaker couplings changed by up to 11% and 6%. All of those were at the Γ point. For five more centres in smaller cells of InGaZnO₄, In₂O₃ and ZnO, three of them at a mean-value point, the higher cutoff and finer grids changed none by over 4%. In narrower gaps the spin reaches further, and the errors are larger: for Se⁺ in Si, in PBEsol, 512 sites on a mesh changed the nearest Si's coupling by about 20%, and a weaker one by over a factor of two. Each PAW file was tested on a few small radicals or free ions, against all-electron X2C in PySCF in the same functional, with the coupling's operator by our own code. Each isotope below has VASP's error in a for the worst test with s-like spin, and for the worst with pure p or d spin, whose a comes from polarisation alone, where there was such a test. Those errors are percentages of the all-electron HSE06 value, and a positive one lies on the side away from zero. With p or d spin, much of r²SCAN's and PBEsol's difference from HSE06 in a is this error in the core's treatment, so b and the atoms' spins compare the functionals more fairly. The field gradients weren't tested in that way. Quadrupole couplings of B, Zn, Ga, Ge and In may be somewhat off. Searching 47 defects again, with three times the random moves, found a state that was over 0.1 eV lower at 5 of their 154 stable charges (3%), all in oxides.", "definitions": "Couplings are for H = S·A·I, with the state's whole spin S, and include the sign of the isotope's magnetic moment. The isotropic part a is the contact term. The axial part b is half of the dipolar principal value of largest size, so an axial tensor has a + 2b along its axis and a − b across it. At g = 2, 28.0 MHz splits a line by 1 mT. Vzz is the electric field gradient's principal value of largest size, and η is |Vxx − Vyy|/|Vzz|. In the methods other than HSE06, b and Vzz are from the principal values whose axes lie nearest to HSE06's. An atom's spin is the net spin, in electrons, of all the space that is nearer to it than to any other atom, so a vacancy's is shared among its neighbours. The parts by angular momentum are those within its PAW sphere, which misses much of a diffuse orbital and can take in some of a neighbour's. Places are in Å from the defect's middle. They and the axes are in the Cartesian frame of the primitive cell below. A small v is a vacancy.", "notes": ["Spin lies in the d shell of Fe. Except in high-spin d⁵ and octahedral d³, the missing orbital term can change its couplings by up to a factor of three, or even their sign."], "structure_in_HSE06": {"in_words": "One Fe lies on a 4-fold site of Zn, with 4 O at 1.89 to 1.90 Å.", "atoms_as_element_x_y_z_spin": ["Fe 0.00 0.00 0.00 4.21", "O -1.55 0.90 -0.60 0.17", "O 1.55 0.90 -0.60 0.17", "O 0.00 -1.79 -0.60 0.17", "O 0.00 0.00 1.90 0.17"]}, "spin_on_all_atoms_by_element": {"HSE06": {"Fe": 4.21, "O": 0.73, "Zn": 0.06}, "DD-PBE0": {"Fe": 4.2, "O": 0.74, "Zn": 0.06}, "r²SCAN": {"Fe": 4.08, "O": 0.83, "Zn": 0.09}, "PBEsol": {"Fe": 3.94, "O": 0.93, "Zn": 0.14}, "PBEsol on the mesh": {"Fe": 3.93, "O": 0.92, "Zn": 0.14}}, "isotopes": {"⁵⁷Fe": {"I": "1/2", "γ/2π_MHz/T": 1.379, "natural_abundance_percent": 2.119, "tests_on_radicals": {"with pure d spin": {"all_electron_a_in_HSE06_MHz": -40.0, "VASP's_error_percent": {"HSE06": -3, "r²SCAN": 23, "PBEsol": 2}}}}, "¹⁷O": {"I": "5/2", "γ/2π_MHz/T": -5.774, "Q_barn": -0.0256, "natural_abundance_percent": 0.038, "tests_on_radicals": {"with s-like spin": {"all_electron_a_in_HSE06_MHz": -275, "VASP's_error_percent": {"HSE06": 3, "r²SCAN": 15, "PBEsol": 6}}, "with pure p spin": {"all_electron_a_in_HSE06_MHz": -58.8, "VASP's_error_percent": {"HSE06": 5, "r²SCAN": 69, "PBEsol": 19}}, "VASP's_error_in_b_in_HSE06_percent": 2}}, "⁶⁷Zn": {"I": "5/2", "γ/2π_MHz/T": 2.669, "Q_barn": 0.122, "natural_abundance_percent": 4.1, "tests_on_radicals": {"with s-like spin": {"all_electron_a_in_HSE06_MHz": 577, "VASP's_error_percent": {"HSE06": -2, "r²SCAN": -1, "PBEsol": 0}}, "VASP's_error_in_b_in_HSE06_percent": 3}}}, "about_the_shells": "No symmetry was imposed on the runs. The approximate point group has those of the crystal's operations that keep the nearby atoms within 0.07 Å (0.2 Å in a flexible network, if its bonds match), and the main spins and their couplings within 15%, in HSE06 or on a mesh if one was run. Spins and tensors are averaged over it, since the supercell and its k-point often have less symmetry than the defect. Where they split like nuclei by more than that, the group found is too low. A shell is the nuclei of one element that lie about as far from the defect's middle and whose principal values match within about 5% of the largest, by symmetry or by chance. Its values are their mean, and its place, neighbours and axis are those of one of them. Only the defect's own atoms, those with the most spin and the most strongly coupled are given, and none that lies nearly as close to the defect's image in the next cell. The values are for one frozen structure, whose spin can be gathered on fewer atoms than ESR finds. A real centre that hops or tunnels between like distortions shows their average, and one on another of the host's sites may differ.", "approximate_point_group": "C3v", "shells": [{"nucleus": "⁵⁷Fe", "count": 1, "role": "the defect's own and the one with the most spin in HSE06", "place_Å": "0.00 0.00 0.00", "neighbours": "4 O at 1.89 to 1.90 Å", "spin_on_each_atom": {"HSE06": 4.214, "DD-PBE0": 4.196, "r²SCAN": 4.084, "PBEsol": 3.935, "PBEsol on the mesh": 3.934}, "spin_in_its_sphere_in_HSE06": {"s": 0.012, "p": 0.066, "d": 4.068}, "isotropic_a_MHz": {"HSE06": -19.0, "DD-PBE0": -18.8, "r²SCAN": -14.5, "PBEsol": -14.3, "PBEsol on the mesh": -14.3}, "core's_part_of_a_in_HSE06_MHz": -28.4, "axial_b_MHz": {"HSE06": 0.02, "DD-PBE0": 0.02, "r²SCAN": 0.03, "PBEsol": 0.03, "PBEsol on the mesh": 0.03}, "principal_values_in_HSE06_MHz": [-19.0, -19.0, -18.9]}, {"nucleus": "¹⁷O", "count": 4, "place_Å": "0.00 0.00 1.90", "from_the_nearest_atom_with_the_most_spin_Å": 1.9, "neighbours": "1 Fe at 1.90 Å and 3 Zn at 2.03 Å", "spin_on_each_atom": {"HSE06": 0.174, "DD-PBE0": 0.177, "r²SCAN": 0.193, "PBEsol": 0.21, "PBEsol on the mesh": 0.208}, "spin_in_its_sphere_in_HSE06": {"s": 0.007, "p": 0.139}, "isotropic_a_MHz": {"HSE06": -11.6, "DD-PBE0": -11.5, "r²SCAN": -14.3, "PBEsol": -10.1, "PBEsol on the mesh": -10.3}, "core's_part_of_a_in_HSE06_MHz": 4.77, "axial_b_MHz": {"HSE06": -2.1, "DD-PBE0": -2.1, "r²SCAN": -2.14, "PBEsol": -1.93, "PBEsol on the mesh": -1.91}, "principal_values_in_HSE06_MHz": [-15.8, -9.55, -9.42], "axis_of_b_in_HSE06": "0.00 0.00 1.00", "quadrupole_coupling_eQVzz/h_MHz": {"HSE06": -0.26, "DD-PBE0": -0.26, "r²SCAN": -0.17, "PBEsol": -0.08, "PBEsol on the mesh": -0.07}, "η_in_HSE06": 0.66}, {"nucleus": "⁶⁷Zn", "count": 9, "place_Å": "-1.62 2.83 0.01", "from_the_nearest_atom_with_the_most_spin_Å": 3.26, "neighbours": "4 O at 1.95 to 2.03 Å", "spin_on_each_atom": {"HSE06": 0.005, "DD-PBE0": 0.005, "r²SCAN": 0.007, "PBEsol": 0.011, "PBEsol on the mesh": 0.011}, "spin_in_its_sphere_in_HSE06": {"s": 0.001, "p": 0.001, "d": 0.003}, "isotropic_a_MHz": {"HSE06": 0.42, "DD-PBE0": 0.47, "r²SCAN": 0.62, "PBEsol": 1.11, "PBEsol on the mesh": 1.24}, "axial_b_MHz": {"HSE06": 0.2, "DD-PBE0": 0.2, "r²SCAN": 0.23, "PBEsol": 0.28, "PBEsol on the mesh": 0.27}, "principal_values_in_HSE06_MHz": [0.81, 0.33, 0.12], "axis_of_b_in_HSE06": "-0.22 0.96 0.19", "quadrupole_coupling_eQVzz/h_MHz": {"HSE06": 9.03, "DD-PBE0": 9.05, "r²SCAN": 8.93, "PBEsol": 9.03, "PBEsol on the mesh": 8.95}, "η_in_HSE06": 0.23}, {"nucleus": "¹⁷O", "count": 1, "place_Å": "0.00 0.00 -3.21", "from_the_nearest_atom_with_the_most_spin_Å": 3.21, "neighbours": "4 Zn at 1.96 to 2.00 Å", "spin_on_each_atom": {"HSE06": -0.001, "DD-PBE0": -0.001, "r²SCAN": -0.001, "PBEsol": 0.001, "PBEsol on the mesh": 0.001}, "spin_in_its_sphere_in_HSE06": {"p": -0.001}, "isotropic_a_MHz": {"HSE06": 0.49, "DD-PBE0": 0.49, "r²SCAN": 0.46, "PBEsol": 0.27, "PBEsol on the mesh": 0.32}, "core's_part_of_a_in_HSE06_MHz": -0.02, "axial_b_MHz": {"HSE06": -0.27, "DD-PBE0": -0.26, "r²SCAN": -0.24, "PBEsol": -0.23, "PBEsol on the mesh": -0.24}, "principal_values_in_HSE06_MHz": [0.76, 0.76, -0.04], "axis_of_b_in_HSE06": "0.00 0.00 1.00", "quadrupole_coupling_eQVzz/h_MHz": {"HSE06": 0.19, "DD-PBE0": 0.2, "r²SCAN": 0.22, "PBEsol": 0.26, "PBEsol on the mesh": 0.28}, "η_in_HSE06": 0.0}, {"nucleus": "⁶⁷Zn", "count": 3, "place_Å": "0.00 -1.88 -2.64", "from_the_nearest_atom_with_the_most_spin_Å": 3.24, "neighbours": "4 O at 1.95 to 2.04 Å", "spin_on_each_atom": {"HSE06": 0.004, "DD-PBE0": 0.005, "r²SCAN": 0.006, "PBEsol": 0.01, "PBEsol on the mesh": 0.01}, "spin_in_its_sphere_in_HSE06": {"p": 0.001, "d": 0.003}, "isotropic_a_MHz": {"HSE06": 0.3, "DD-PBE0": 0.34, "r²SCAN": 0.44, "PBEsol": 0.83, "PBEsol on the mesh": 0.94}, "axial_b_MHz": {"HSE06": 0.19, "DD-PBE0": 0.19, "r²SCAN": 0.22, "PBEsol": 0.26, "PBEsol on the mesh": 0.26}, "principal_values_in_HSE06_MHz": [0.67, 0.18, 0.04], "axis_of_b_in_HSE06": "0.00 0.22 0.97", "quadrupole_coupling_eQVzz/h_MHz": {"HSE06": 11.5, "DD-PBE0": 11.5, "r²SCAN": 11.4, "PBEsol": 11.4, "PBEsol on the mesh": 11.4}, "η_in_HSE06": 0.16}, {"nucleus": "¹⁷O", "count": 9, "place_Å": "0.00 -1.86 4.58", "from_the_nearest_atom_with_the_most_spin_Å": 4.95, "neighbours": "4 Zn at 1.96 to 1.98 Å", "spin_on_each_atom": {"HSE06": 0.003, "DD-PBE0": 0.003, "r²SCAN": 0.004, "PBEsol": 0.005, "PBEsol on the mesh": 0.005}, "spin_in_its_sphere_in_HSE06": {"p": 0.002}, "isotropic_a_MHz": {"HSE06": -0.29, "DD-PBE0": -0.29, "r²SCAN": -0.42, "PBEsol": -0.47, "PBEsol on the mesh": -0.6}, "core's_part_of_a_in_HSE06_MHz": 0.07, "axial_b_MHz": {"HSE06": -0.17, "DD-PBE0": -0.18, "r²SCAN": -0.21, "PBEsol": -0.24, "PBEsol on the mesh": -0.23}, "principal_values_in_HSE06_MHz": [-0.64, -0.12, -0.1], "axis_of_b_in_HSE06": "0.00 -0.45 0.89", "quadrupole_coupling_eQVzz/h_MHz": {"HSE06": -0.3, "DD-PBE0": -0.31, "r²SCAN": -0.31, "PBEsol": -0.32, "PBEsol on the mesh": -0.3}, "η_in_HSE06": 0.43}], "agreement_between_methods": {"about": "Each is against HSE06. The overlap is 1 − Σ|s − s′|/Σ(|s| + |s′|) over all atoms, and is 1 where their spins are the same. The counts and the mean are over the shells above that have a principal value of 5 MHz or more in HSE06, and the mean is of the changes' sizes, in the principal value whose axis lies nearest to that of HSE06's largest. DD-PBE0 has nearly HSE06's share of exact exchange in this host, so their agreement is little test.", "DD-PBE0": {"overlap_of_the_atoms'_spins": 1.0, "shells_with_the_same_sign_of_a": "2 of 2", "same_strongest_shell": true, "mean_change_in_the_largest_principal_value_percent": 1}, "r²SCAN": {"overlap_of_the_atoms'_spins": 0.97, "shells_with_the_same_sign_of_a": "2 of 2", "same_strongest_shell": false, "mean_change_in_the_largest_principal_value_percent": 21}, "PBEsol": {"overlap_of_the_atoms'_spins": 0.94, "shells_with_the_same_sign_of_a": "2 of 2", "same_strongest_shell": true, "mean_change_in_the_largest_principal_value_percent": 18}}, "host_crystal": {"space_group": "P6_3mc", "primitive_cell_Å": ["3.2354 0.0000 0.0000", "-1.6177 2.8020 0.0000", "0.0000 0.0000 5.2115"], "supercell_matrix": [[2, 4, -1], [1, -3, -1], [-4, -3, -1]], "nearest_image_Å": 12.4}, "run_times": ["a rough start in PBEsol or PBEsol+U, an HSE06 relaxation, and the couplings in HSE06 and then in the three other methods, and in PBEsol on a mesh, in VASP (140 atoms): 5,251 s on 32 vCPUs (AMD EPYC)."]}